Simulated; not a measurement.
{"material": "monolayer PtTe₂ on Pd(110)", "family": "contacts to monolayer semiconductors", "design": {"channel": "1T-PtTe2", "contact": "Pd", "face": "(110)"}, "system": "monolayer PtTe₂ on Pd(110)", "channel": "PtTe₂", "contact": "Pd", "contact_structure": "fcc", "contact_face": "(110)", "method": "One unstrained sheet on a slab of the contact, relaxed in r²SCAN+rVV10 by our DFT code, with 0.1 eV of Gaussian smearing, from a structure that the learned potential PET-MAD had chosen and relaxed. The Fermi level and the electrostatic potential are from r²SCAN+rVV10 single points in our DFT code. The work of separation is from r²SCAN+rVV10 single points on the whole and its two parts, in our DFT code. The free sheet's HSE06 band edges, from our DFT code, with corrections for spin–orbit coupling and the k-mesh from r²SCAN+rVV10 in VASP 6.6.1 (our patched build), are placed by the electrostatic potential at the sheet's innermost atoms. The values are the cells' weighted mean. The sheet can shift the work function even of this contact's underside, so that is taken from a single point on each bare slab, with the contact's atoms left in place, in r²SCAN+rVV10 in our DFT code. The change in the vacuum level is counted from that bare underside too, so it includes any change that the sheet makes by moving the contact's top atoms.", "check_against_measurements": {"summary": "Against published spectra of 18 monolayers on clean conductors (such as those of Bruix et al.), hole barriers were 0.20 eV off (root mean square, and 0.64 at worst), and the change from one channel to another 0.13 eV off, while three monolayer transistors' electron barriers (Xing et al. and Liu et al.) were 0.16 to 0.63 eV under the calculated ones. The change from one contact to another is much less sure: in those spectra it was 0.23 eV off, no better than predicting no change (0.20), and in devices, mostly of thicker flakes that were calculated as one sheet, it was 0.34 eV off against 0.42, a gain that rests on one laboratory's series, with only 5 of 14 large calculated changes measured at half their size or more. One more measured contact gave no result, as its relaxation didn't settle. A later comparison, with one spectrum each of MoSSe, WSSe, PtTe₂, phosphorene, arsenene and PbI₂ (such as that of Sakano et al.), was worse: their hole barriers were 0.38 eV off (0.73 for phosphorene), and a change of channel 0.41 eV, against 0.73 for predicting none. Beyond those, only the dichalcogenides of Mo and W, PtSe₂, InSe and GaSe were compared. The other properties, the metallic compounds and most of the other contacts weren't.", "properties": {"electron barrier": {"bar": "missed, with an error of 0.23 eV in a change of contact in spectra, against 0.20 for predicting no change, though it met the bar in devices and, over all the spectra, for a change of channel", "least_change_taken_as_resolved": "0.45 eV"}, "hole barrier": {"bar": "missed, with an error of 0.23 eV in a change of contact in spectra, against 0.20 for predicting no change, though it met the bar in devices and, over all the spectra, for a change of channel", "least_change_taken_as_resolved": "0.45 eV"}}, "failed": {"a barrier's change between two contacts, against spectra": "an error in a change of 0.23 eV, against a bar of 0.40 and 0.20 for predicting no change, though it beat that against devices"}}, "limits": "This is an ideal, clean and static contact to an undoped sheet, unlike a metal that is evaporated straight onto one. The free sheet's edges are moved rigidly, which leaves out the contact's screening of the gap and the mixing of their states. Barriers read from transistors can be far lower. Only pure Fe, Co and Ni have spin, and no charge density wave is looked for, though a contact's free top layer can relax into one. A thin slab's work function and the change in its vacuum level swing with its thickness, and the sheet can settle differently on each slab. Here the two slabs' changes are 0.20 eV apart (4.1% of the work function).", "caution": "Some of these results are doubtful; see the notes after them.", "definitions": "The electron barrier is the sheet's conduction edge less the Fermi level, and the hole barrier the Fermi level less its valence edge. The spacing is between the two facing planes of atoms. The work of separation parts the two without letting either relax.", "free_sheet": {"structure": "1T", "lattice_A": [3.959, 3.959], "ionisation_energy_eV": 4.578, "electron_affinity_eV": 3.926}, "values": {"electron_barrier_eV": 1.037, "hole_barrier_eV": -0.386, "work_function_of_slab_underside_eV": 4.881, "vacuum_level_change_on_adding_sheet_eV": -0.151, "rigid_work_of_separation_J_per_m2": 2.222, "spacing_between_outer_planes_A": 1.972}, "cells": [{"contact_thickness": "6 planes", "contact_strains": [0.0178, -0.0028], "area_A2": 54.28, "weight": 0.5, "values": {"electron_barrier_eV": 1.063, "hole_barrier_eV": -0.411, "work_function_of_slab_underside_eV": 4.804, "vacuum_level_change_on_adding_sheet_eV": -0.05, "rigid_work_of_separation_J_per_m2": 2.268, "spacing_between_outer_planes_A": 1.969}, "largest_force_eV_per_A": 0.038, "structure_from_learned_potential": {"cell_A": [[3.959, 0.0, 0.0], [0.0, 13.713, 0.0], [0.0, 0.0, 25.774]], "symbols": ["Te", "Pt", "Te", "Te", "Pt", "Te", "Te", "Pt", "Te", "Te", "Pt", "Te", "Pd", "Pd", "Pd", "Pd", "Pd", "Pd", "Pd", "Pd", "Pd", "Pd", "Pd", "Pd", "Pd", "Pd", "Pd", "Pd", "Pd", "Pd", "Pd", "Pd", "Pd", "Pd", "Pd", "Pd", "Pd", "Pd", "Pd", "Pd", "Pd", "Pd"], "positions_A": [[1.94, 9.58, 18.774], [1.937, 11.941, 17.409], [3.918, 10.813, 16.063], [3.918, 13.176, 18.732], [3.918, 15.362, 17.169], [5.909, 14.046, 15.684], [1.934, 16.476, 18.598], [1.934, 18.8, 17.254], [3.915, 17.722, 15.86], [3.917, 19.944, 18.667], [3.923, 22.21, 17.274], [5.908, 21.056, 15.624], [-0.018, 0.019, 13.879], [0.006, 2.726, 13.704], [0.009, 5.518, 13.762], [-0.02, 8.249, 13.989], [-0.008, 10.994, 13.619], [1.972, 12.377, 12.42], [1.977, 1.364, 12.422], [1.985, 4.131, 12.421], [1.978, 6.883, 12.448], [1.971, 9.567, 12.445], [3.959, 10.97, 11.045], [3.959, 0.0, 11.045], [3.959, 2.743, 11.045], [3.959, 5.485, 11.045], [3.959, 8.228, 11.045], [1.979, 9.599, 9.675], [1.979, 12.342, 9.675], [1.979, 1.371, 9.675], [1.979, 4.114, 9.675], [1.979, 6.856, 9.675], [3.959, 8.228, 8.247], [3.959, 10.97, 8.247], [3.959, 0.0, 8.247], [3.959, 2.743, 8.247], [3.959, 5.485, 8.247], [1.979, 6.856, 7.0], [1.979, 9.599, 7.0], [1.979, 12.342, 7.0], [1.979, 1.371, 7.0], [1.979, 4.114, 7.0]]}, "structure_after_dft": {"cell_A": [[3.959, 0.0, 0.0], [0.0, 13.713, 0.0], [0.0, 0.0, 25.774]], "symbols": ["Te", "Pt", "Te", "Te", "Pt", "Te", "Te", "Pt", "Te", "Te", "Pt", "Te", "Pd", "Pd", "Pd", "Pd", "Pd", "Pd", "Pd", "Pd", "Pd", "Pd", "Pd", "Pd", "Pd", "Pd", "Pd", "Pd", "Pd", "Pd", "Pd", "Pd", "Pd", "Pd", "Pd", "Pd", "Pd", "Pd", "Pd", "Pd", "Pd", "Pd"], "positions_A": [[1.977, 9.17, 18.819], [1.973, 11.56, 17.534], [3.952, 10.456, 16.186], [3.952, 12.738, 18.93], [3.952, 14.992, 17.472], [5.931, 13.769, 15.969], [1.972, 16.11, 18.906], [1.972, 18.421, 17.499], [3.951, 17.327, 16.163], [3.951, 19.642, 18.818], [3.958, 21.83, 17.323], [5.927, 20.549, 15.631], [-0.0, 0.008, 14.106], [-0.0, 2.74, 13.851], [-0.003, 5.49, 14.072], [-0.01, 8.24, 14.264], [-0.001, 10.984, 13.797], [1.979, 12.377, 12.639], [1.979, 1.358, 12.64], [1.979, 4.145, 12.634], [1.977, 6.867, 12.669], [1.977, 9.552, 12.657], [3.959, 10.97, 11.247], [3.959, 0.0, 11.247], [3.959, 2.743, 11.247], [3.959, 5.485, 11.247], [3.959, 8.228, 11.247], [1.979, 9.599, 9.903], [1.979, 12.342, 9.903], [1.979, 1.371, 9.903], [1.979, 4.114, 9.903], [1.979, 6.856, 9.903], [3.959, 8.228, 8.472], [3.959, 10.97, 8.472], [3.959, 0.0, 8.472], [3.959, 2.743, 8.472], [3.959, 5.485, 8.472], [1.979, 6.856, 7.244], [1.979, 9.599, 7.244], [1.979, 12.342, 7.244], [1.979, 1.371, 7.244], [1.979, 4.114, 7.244]]}}, {"contact_thickness": "7 planes", "contact_strains": [0.0178, -0.0028], "area_A2": 54.28, "weight": 0.5, "values": {"electron_barrier_eV": 1.011, "hole_barrier_eV": -0.36, "work_function_of_slab_underside_eV": 4.957, "vacuum_level_change_on_adding_sheet_eV": -0.251, "rigid_work_of_separation_J_per_m2": 2.176, "spacing_between_outer_planes_A": 1.975}, "largest_force_eV_per_A": 0.028, "structure_from_learned_potential": {"cell_A": [[3.959, 0.0, 0.0], [0.0, 13.713, 0.0], [0.0, 0.0, 27.169]], "symbols": ["Te", "Pt", "Te", "Te", "Pt", "Te", "Te", "Pt", "Te", "Te", "Pt", "Te", "Pd", "Pd", "Pd", "Pd", "Pd", "Pd", "Pd", "Pd", "Pd", "Pd", "Pd", "Pd", "Pd", "Pd", "Pd", "Pd", "Pd", "Pd", "Pd", "Pd", "Pd", "Pd", "Pd", "Pd", "Pd", "Pd", "Pd", "Pd", "Pd", "Pd", "Pd", "Pd", "Pd", "Pd", "Pd"], "positions_A": [[1.989, 9.581, 20.169], [1.997, 11.933, 18.788], [3.977, 10.8, 17.45], [3.979, 13.171, 20.109], [3.965, 15.351, 18.539], [5.949, 14.036, 17.064], [1.985, 16.462, 19.971], [1.988, 18.792, 18.64], [3.968, 17.717, 17.242], [3.97, 19.929, 20.058], [3.968, 22.202, 18.675], [5.946, 21.056, 17.028], [0.002, 0.016, 15.255], [-0.002, 2.722, 15.079], [-0.007, 5.515, 15.136], [0.003, 8.241, 15.38], [0.008, 10.989, 14.999], [1.984, 12.373, 13.805], [1.978, 1.363, 13.805], [1.976, 4.13, 13.807], [1.977, 6.882, 13.836], [1.985, 9.562, 13.835], [3.959, 10.97, 12.413], [3.959, 0.0, 12.413], [3.959, 2.743, 12.413], [3.959, 5.485, 12.413], [3.959, 8.228, 12.413], [1.979, 9.599, 11.052], [1.979, 12.342, 11.052], [1.979, 1.371, 11.052], [1.979, 4.114, 11.052], [1.979, 6.856, 11.052], [3.959, 8.228, 9.676], [3.959, 10.97, 9.676], [3.959, 0.0, 9.676], [3.959, 2.743, 9.676], [3.959, 5.485, 9.676], [1.979, 6.856, 8.256], [1.979, 9.599, 8.256], [1.979, 12.342, 8.256], [1.979, 1.371, 8.256], [1.979, 4.114, 8.256], [3.959, 5.485, 7.0], [3.959, 8.228, 7.0], [3.959, 10.97, 7.0], [3.959, 13.713, 7.0], [3.959, 2.743, 7.0]]}, "structure_after_dft": {"cell_A": [[3.959, 0.0, 0.0], [0.0, 13.713, 0.0], [0.0, 0.0, 27.169]], "symbols": ["Te", "Pt", "Te", "Te", "Pt", "Te", "Te", "Pt", "Te", "Te", "Pt", "Te", "Pd", "Pd", "Pd", "Pd", "Pd", "Pd", "Pd", "Pd", "Pd", "Pd", "Pd", "Pd", "Pd", "Pd", "Pd", "Pd", "Pd", "Pd", "Pd", "Pd", "Pd", "Pd", "Pd", "Pd", "Pd", "Pd", "Pd", "Pd", "Pd", "Pd", "Pd", "Pd", "Pd", "Pd", "Pd"], "positions_A": [[1.979, 9.532, 19.999], [1.979, 11.965, 18.758], [3.959, 10.868, 17.425], [3.959, 13.166, 20.125], [3.958, 15.38, 18.621], [5.938, 14.13, 17.123], [1.979, 16.514, 20.038], [1.979, 18.793, 18.62], [3.959, 17.696, 17.277], [3.959, 20.004, 19.956], [3.958, 22.215, 18.48], [5.938, 20.956, 16.855], [0.0, 0.042, 15.292], [-0.0, 2.743, 15.11], [0.0, 5.537, 15.178], [0.001, 8.315, 15.399], [0.0, 11.03, 14.994], [1.98, 12.396, 13.826], [1.979, 1.379, 13.832], [1.979, 4.139, 13.822], [1.98, 6.892, 13.859], [1.98, 9.586, 13.84], [3.959, 10.97, 12.441], [3.959, 0.0, 12.441], [3.959, 2.743, 12.441], [3.959, 5.485, 12.441], [3.959, 8.228, 12.441], [1.979, 9.599, 11.085], [1.979, 12.342, 11.085], [1.979, 1.371, 11.085], [1.979, 4.114, 11.085], [1.979, 6.856, 11.085], [3.959, 8.228, 9.723], [3.959, 10.97, 9.723], [3.959, 0.0, 9.723], [3.959, 2.743, 9.723], [3.959, 5.485, 9.723], [1.979, 6.856, 8.301], [1.979, 9.599, 8.301], [1.979, 12.342, 8.301], [1.979, 1.371, 8.301], [1.979, 4.114, 8.301], [3.959, 5.485, 7.074], [3.959, 8.228, 7.074], [3.959, 10.97, 7.074], [3.959, 13.713, 7.074], [3.959, 2.743, 7.074]]}}], "notes_on_the_results": {"notes": ["in the first cell, the atoms of the sheet's lowest plane lie from 1.61 to 2.17 Å over the contact's top plane, and the barriers are means over places that differ by up to 0.38 eV", "in the second cell, the atoms of the sheet's lowest plane lie from 1.66 to 2.23 Å over the contact's top plane, and the barriers are means over places that differ by up to 0.25 eV", "in the slab's own method the sheet's valence edge lies at +0.05 eV from the Fermi level, so with 0.1 eV of smearing holes enter that band and hold the Fermi level there; the hole barrier uses HSE06's edge with its spin–orbit shift, which lies at +0.33 eV from that one", "a negative hole barrier means that there is none, and its size is overstated, by up to 0.33 eV, since in the slab's own method, which has no spin–orbit coupling, that band begins to fill so much later", "the sheet is bound by over 2 J/m², so mixed states probably fill its gap, and the barriers only say where the free sheet's edges would lie"]}, "run_times": ["starting structure from the learned potential PET-MAD, 2 runs (42 to 47 atoms): 56 to 72 s each on 16 vCPUs (AMD EPYC).", "r²SCAN+rVV10 relaxation in our DFT code, 2 runs (42 to 47 atoms): 714 to 1,088 s each on 16 vCPUs (AMD EPYC, Intel Xeon).", "r²SCAN+rVV10 single point in our DFT code, 2 runs (42 to 47 atoms): 128 to 135 s each on 16 vCPUs (AMD EPYC).", "r²SCAN+rVV10 single points on the whole and its two parts in our DFT code, 2 runs (42 to 47 atoms): 123 to 224 s each on 16 vCPUs (AMD EPYC).", "single point in r²SCAN+rVV10, in our DFT code, 2 runs (30 to 35 atoms): 123 to 197 s each on 8 vCPUs (Intel Xeon)."]}